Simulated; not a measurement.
{"film": "amorphous In–Zn oxide (In:Zn = 5:1)", "defect": "one N in place of an O", "series": "N atoms in place of O in amorphous In–Zn oxide (In:Zn = 5:1), from site to site", "method": "Plane-wave PAW DFT in our DFT code, at the one k-point (¼, ¼, ¼) and at the film's own fixed lattice. r²SCAN found the structures, with the middle of a smooth cutoff at 330 eV in the searches and then at 540 eV. HSE06, DD-PBE0 and HISS are single points at those structures, at 510 eV. DD-PBE0 has 1/ε∞ = 0.244 of exact exchange, by the film's calculated ε∞, and HISS is a double range-separated hybrid. An even number of electrons was relaxed without spin, and then tested for a lower magnetic state in r²SCAN, but not in the hybrids. \"HSE06, relaxed\" is no single point, but has each structure converged again in HSE06. At each charge DFT relaxed starting structures about the site. Where a first round of those gave a form of the wanted sort, with an even number of electrons, a learned potential proposed more. The lowest form of that sort was taken, which needn't be the lowest in the cell. Where hops were searched, it then settled, step by step, into any lower minimum that it reaches with its charge kept, either over less than 0.2 eV or, if that minimum is no hop away, by a way no higher than its lowest hop. The film wasn't annealed about it. At −1 it's the ion N³⁻ at the chosen O's site, or within 2.5 Å of it. At 0 that N has one hole, and at +1 it's bonded to a neighbouring O, wherever the two then lie. A lone N with two holes, or one that is bonded to several O, wasn't searched. A single hole counts as trapped if two atoms have at least 0.45 of its spin in r²SCAN, by Hirshfeld's moments. r²SCAN tends to spread a hole, and to distort the film too little about it. It may find none where a hybrid would, and the hybrids' single points may bind one too weakly. That, or a missed form, would make the correlation energy U too low. A formation energy has the Fermi level at the same method's conduction edge, counts N from ½N₂ and O from ½O₂ at rest, and has Kumagai and Oba's correction for a charge's images. A level (q/q′) is the Fermi level at which those charges' lowest forms tie. Unless they say otherwise, levels are counted from the same method's conduction edge in the perfect cell, with its atoms at rest, so a positive one is in the band. The valence edge is that cell's highest filled level, and a level under it means that the holes would rather be in the band. Two charges' forms may lie at different places, and what is calculated from both then includes the energy of that move. The edges are from a 2×2×2 mesh through Γ. Electrons that spread over more than a quarter of the atoms are the band's, and give no value. Atoms' charges and spins, lengths and harmonic wavenumbers are r²SCAN's, the last with all but the defect's own atoms held. A free energy adds the ideal gases, those atoms' modes and an O₂'s spin states, less the chosen O's three modes for each O of the film that those atoms include or replace, and no other change in the film's vibrations or edges. To see whether the glass itself had relaxed, each of r²SCAN's forms was undone and relaxed, which can miss a gain. A form one hop away wasn't, and may include one. It's the end of a hop that was recorded, and others may end lower. In, Ga and Zn count as bonded to O, F or N within 2.65, 2.35 and 2.5 Å, and to Cl within 0.35 more. Two anions are bonded within 2.1 Å, or 2.3 with Cl. A metal's count of O leaves out an added O₂. Its bond to O is broken or made if it passes that length by 0.15 Å on both sides. Coordinates are in Å from the middle of the defect's anions, or from the O that has most of a lone hole, as are a form's distances to the chosen site and to other forms. The film's change leaves out any atom that is added or taken out, with its bonds.", "film's_making": "The film is modelled by 7 cubic, periodic and stoichiometric cells of 174 atoms, with no surface and no hydrogen of their own. A learned potential cooled each from a melt, at 30 K/ps from 1,900 to 700 K, at no pressure. Most compositions were cooled more slowly, but those like this one then tend to crystallise. 1 more of this film's cells was dropped for beginning to crystallise. r²SCAN relaxed the cells to zero pressure, though a cube keeps a shear stress of about 1 GPa, and aged them: it put a vacancy (neutral, and +2) or a proton at each O, or a hydride beside each metal atom, relaxed, undid that and relaxed again, and kept any form that was over 0.04 eV lower with no O–O or metal–metal bond. A wider search can still find lower ones. A sputtered or ALD film isn't made so, and its structure may differ.", "known_errors": "At 30 sites of ten such defects in three compositions, r²SCAN's search was repeated with up to twice the starts and other random shakes. Of their 55 forms, 51 kept their energy within 0.05 eV. The other four differed by 0.3 to 0.5 eV (20 to 35% of r²SCAN's mean gap), two each way, so a search can miss a lower form. In cells four times as large, relaxed again in r²SCAN at the lower cutoff and with no new search, 55 formation energies moved by 0.13 eV, and 39 levels by 0.12 (root mean squares; both about 9% of that gap). Those of charged added O, of two holes and of two trapped electrons moved by up to 0.5. At the same structures, 16 r²SCAN levels differed in VASP by 0.04 eV, and 47 formation energies by 0.08 (root mean squares; 3 and 6% of that gap). From each method's conduction edge, 27 two-electron levels of added O, and of N, F or Cl in an O's place, lay on average 0.60 eV higher in r²SCAN than in the RPA with G₀W₀'s edge, and 0.42 higher in HSE06 (20 and 14% of G₀W₀'s gap). DD-PBE0's and HISS's differed from the RPA's by 2 and 4% of it (root mean squares).", "lab_check": "No energy or level of this defect in an amorphous film was compared with a measurement, so those and their trends with composition are unchecked. In crystals, the enthalpies of making Zn₃N₂, GaN and InN from their metals' oxides and N₂, with O₂ given off, were compared with measured ones, at 298 K and with r²SCAN's harmonic modes. HSE06's were 8% too low (0.39 eV for each N; a root mean square), which misses our bar of 0.2 eV, DD-PBE0's 8%, r²SCAN's 6% and HISS's 3%. HSE06's changes between metals were off by 22% of the measured changes, within our bar of 50%. In crystalline ZnO, the (0/−1) level's depth under the conduction edge was compared with a measured optical threshold. HSE06's was 45% too shallow (0.95 eV), which misses our bar of 0.3 eV, r²SCAN's 72%, DD-PBE0's 30% and HISS's 27%, though a threshold can overstate a level's depth. There HSE06 puts most of the neutral form's hole on N, as is observed. The level's change between oxides is unchecked. HSE06's gap of amorphous InGaZnO₄ is 21% under measured ones, and DD-PBE0's and HISS's are 8 to 9% over.", "cell": {"atoms": "In60 Zn12 O102", "side_Å": 13.24, "film's_density_g/cm³": 6.63}, "site": "cell 5, site 143 (In2Zn2), an O that was chosen at random, apart from its cell's others", "that_O_in_the_perfect_film": {"its_metals_(and_how_many_O_each_has)": "Zn at 1.97 Å (4 O), Zn at 2.01 Å (4 O), In at 2.16 Å (5 O), In at 2.18 Å (6 O)", "Bader_charge_e": -1.29, "electron's_potential_energy_over_the_mean_at_O_eV": -0.07, "atoms_within_3.5_Å_of_it_xyz": "O 0.00 0.00 0.00; Zn 1.49 0.85 0.96; Zn -0.54 1.19 -1.53; In -1.31 -1.22 1.22; In 0.95 -1.58 -1.16; O 0.30 -0.01 -2.77; O -0.51 -2.78 0.03; O 0.64 2.17 2.06; O -0.31 -0.74 2.97; O 2.82 -0.66 -1.27; O -2.44 1.69 -1.44; O 2.64 -0.51 1.92; O -2.30 -1.50 -1.95; O 2.75 1.97 -0.31; O -3.31 -0.30 1.06"}, "cell's_gap_eV": {"r²SCAN": 0.74, "HSE06": 1.79, "DD-PBE0": 2.41, "HISS": 2.68, "HSE06, relaxed": 1.85}, "calculated_static_permittivity_in_the_correction": 15.4, "charges": [{"charge": "+1", "starting_structures": "33, of which 1 shared their charge with a band, or had no bond to hold it", "it_is": "N bonded to an O", "bonds": ["O–N at 1.516 Å"], "its_anions": [{"atom": "O", "its_metals_(and_how_many_O_each_has)": "In at 2.06 Å (5 O), In at 2.46 Å (6 O)", "Bader_charge_e": -0.86}, {"atom": "N", "its_metals_(and_how_many_O_each_has)": "Zn at 1.93 Å (3 O), Zn at 1.96 Å (3 O), In at 2.18 Å (5 O)", "Bader_charge_e": -0.89}], "from_the_chosen_site_Å": 0.81, "film's_change": {"furthest_move": "O by 1.81 Å", "move_over_0.5_Å": "5 O, 1 In and 1 Zn", "bonds_broken": "5 In–O and 1 Zn–O", "bonds_made": "4 In–O and 1 Zn–O"}, "atoms_within_3.5_Å_xyz": "O -0.43 -0.06 0.62; N 0.43 0.06 -0.62; Zn 2.00 0.86 0.14; In -1.59 -1.66 0.07; Zn -0.26 1.11 -2.14; In 1.18 -1.65 -1.75; O 1.24 2.17 1.36; In -0.04 1.22 2.70; O -0.31 -3.10 -0.74; O -2.08 -1.53 -2.02; O 3.07 -0.53 1.16", "its_own_atoms'_wavenumbers_cm⁻¹": [784, 608, 541, 505, 292, 170], "highest_filled_Kohn–Sham_level,_where_it's_over_the_valence_edge_and_lies_at_the_defect,_from_the_conduction_edge_eV": {"r²SCAN": -0.1, "HSE06": -1.02, "DD-PBE0": -1.65, "HISS": -1.88, "HSE06, relaxed": -0.97}, "formation_energy_eV": {"r²SCAN": 5.14, "HSE06": 5.02, "DD-PBE0": 5.32, "HISS": 5.42, "HSE06, relaxed": 5.04}, "of_which_the_images'_correction_in_r²SCAN_eV": 0.07, "to_add_for_a_free_energy_eV": {"against": "1 bar of N₂ and 0.2 bar of O₂"}}, {"charge": "0", "starting_structures": "8, of which 2 shared their charge with a band, or had no bond to hold it", "its_anions": [{"atom": "N", "its_metals_(and_how_many_O_each_has)": "Zn at 1.95 Å (3 O), Zn at 1.98 Å (3 O), In at 2.17 Å (4 O), In at 2.28 Å (5 O)", "Bader_charge_e": -1.23, "spin": 0.58}], "atoms_with_at_least_0.1_of_the_hole's_spin": [{"atom": "N", "its_metals_(and_how_many_O_each_has)": "Zn at 1.95 Å (3 O), Zn at 1.98 Å (3 O), In at 2.17 Å (4 O), In at 2.28 Å (5 O)", "Bader_charge_e": -1.23, "spin": 0.58, "is_the_defect's_own_atom": true}], "from_the_chosen_site_Å": 0.12, "film's_change": {"furthest_move": "O by 0.16 Å"}, "atoms_within_3.5_Å_xyz": "N 0.00 0.00 0.00; Zn -0.46 1.16 -1.50; Zn 1.62 0.75 0.86; In -1.27 -1.30 1.19; In 1.04 -1.67 -1.14; O 0.35 -0.06 -2.75; O -0.44 -2.89 0.01; O 0.77 2.05 2.01; O -0.24 -0.84 2.95; O 2.91 -0.74 -1.30; O -2.39 1.65 -1.51; O -2.23 -1.59 -1.97; O 2.74 -0.59 1.88; O 2.86 1.90 -0.36; O -3.31 -0.38 1.04", "formation_energy_eV": {"r²SCAN": 4.75, "HSE06": 4.93, "DD-PBE0": 4.94, "HISS": 5.1, "HSE06, relaxed": 4.93}}, {"charge": "−1", "starting_structures": "25", "it_is": "a nitride ion", "its_anions": [{"atom": "N", "its_metals_(and_how_many_O_each_has)": "Zn at 1.93 Å (3 O), Zn at 1.94 Å (3 O), In at 2.12 Å (4 O), In at 2.15 Å (4 O)", "Bader_charge_e": -1.5}], "from_the_chosen_site_Å": 0.1, "film's_change": {"furthest_move": "O by 0.93 Å", "move_over_0.5_Å": "1 O", "bonds_broken": "1 In–O", "bonds_made": "1 In–O"}, "atoms_within_3.5_Å_xyz": "N 0.00 0.00 0.00; Zn -0.53 1.19 -1.43; Zn 1.42 0.84 1.02; In 0.99 -1.63 -0.91; In -1.27 -1.17 1.27; O -0.51 -2.90 0.15; O 0.74 2.18 2.24; O -0.32 -0.76 3.11; O 2.87 -0.74 -1.29; O -0.18 0.56 -3.22; O -2.30 -1.50 -1.88; O -2.47 1.76 -1.39; O 2.68 -0.48 2.01; O 2.78 1.97 -0.24", "its_own_atoms'_wavenumbers_cm⁻¹": [608, 563, 507], "highest_filled_Kohn–Sham_level,_where_it's_over_the_valence_edge_and_lies_at_the_defect,_from_the_conduction_edge_eV": {"r²SCAN": -0.36, "HSE06": -1.23, "DD-PBE0": -1.85, "HISS": -2.01, "HSE06, relaxed": -1.32}, "formation_energy_eV": {"r²SCAN": 4.6, "HSE06": 4.39, "DD-PBE0": 4.12, "HISS": 4.14, "HSE06, relaxed": 4.37}, "of_which_the_images'_correction_in_r²SCAN_eV": 0.09, "to_add_for_a_free_energy_eV": {"against": "1 bar of N₂ and 0.2 bar of O₂", "100 °C": -0.05}}], "between_the_charges'_forms_in_r²SCAN_Å": {"+1 and 0": 0.8, "+1 and −1": 0.9, "0 and −1": 0.2}, "levels_from_the_conduction_edge_eV": {"(+1/−1)": {"r²SCAN": -0.27, "HSE06": -0.32, "DD-PBE0": -0.6, "HISS": -0.64, "HSE06, relaxed": -0.34}, "(+1/0)": {"r²SCAN": -0.39, "HSE06": -0.09, "DD-PBE0": -0.38, "HISS": -0.33, "HSE06, relaxed": -0.11}, "(0/−1)": {"r²SCAN": -0.14, "HSE06": -0.55, "DD-PBE0": -0.82, "HISS": -0.96, "HSE06, relaxed": -0.57}}, "those_levels_over_the_valence_edge_eV": {"(+1/−1)": {"r²SCAN": 0.47, "HSE06": 1.47, "DD-PBE0": 1.81, "HISS": 2.04, "HSE06, relaxed": 1.51}, "(+1/0)": {"r²SCAN": 0.35, "HSE06": 1.7, "DD-PBE0": 2.04, "HISS": 2.35, "HSE06, relaxed": 1.74}, "(0/−1)": {"r²SCAN": 0.6, "HSE06": 1.24, "DD-PBE0": 1.59, "HISS": 1.72, "HSE06, relaxed": 1.29}}, "correlation_energy_U,_the_second_electron's_level_less_the_first's_eV": {"r²SCAN": 0.25, "HSE06": -0.46, "DD-PBE0": -0.44, "HISS": -0.63, "HSE06, relaxed": -0.46}, "stablest_of_these_charges_at_the_conduction_edge,_before_any_hop": {"r²SCAN": "−1", "HSE06": "−1", "DD-PBE0": "−1", "HISS": "−1", "HSE06, relaxed": "−1"}, "those_methods_agree_on_it": true, "formation_energy_of_this_site's_bare_vacancy,_before_any_settling_elsewhere,_by_charge_eV": {"+2": {"r²SCAN": 2.61, "HSE06": 2.73, "DD-PBE0": 3.29, "HISS": 3.84, "HSE06, relaxed": 2.79}, "0": {"r²SCAN": 4.13, "HSE06": 4.01, "DD-PBE0": 4.01, "HISS": 4.63, "HSE06, relaxed": 4.01}}, "energy_of_filling_it_from_½N₂,_with_electrons_at_the_conduction_edge_eV": {"from charge 0 to −1": {"r²SCAN": 0.48, "HSE06": 0.38, "DD-PBE0": 0.11, "HISS": -0.5, "HSE06, relaxed": 0.35}, "from charge +2 to −1": {"r²SCAN": 2.0, "HSE06": 1.66, "DD-PBE0": 0.83, "HISS": 0.29, "HSE06, relaxed": 1.57}}, "notes": ["At charge +1, in r²SCAN, the highest filled level lies over the conduction edge or within 0.3 eV of it, so in a larger cell the band may take its electrons."], "note_on_the_runs": "A run of rough relaxations has up to four, with the time of all and the steps of the longest.", "run_times": ["rough r²SCAN relaxations of a search, in our DFT code, 33 runs (174 atoms): 110 to 3,297 s each on 4 vCPUs (AMD EPYC, Intel Xeon).", "relaxations with a learned potential, and not DFT, 2 runs (174 atoms): 6 to 7 s each on one shared H100.", "r²SCAN relaxation and single point, in our DFT code, 4 runs (174 atoms): 214 to 360 s each on 8 vCPUs (AMD EPYC).", "single points in HSE06, DD-PBE0, HISS, with the search for lower states, in our DFT code, 3 runs (174 atoms): 41 to 123 s each on one H100.", "HSE06 relaxation and single point, in our DFT code, 3 runs (174 atoms): 22 to 57 s each on one H100.", "r²SCAN force constants by finite differences, in our DFT code, 3 runs (174 atoms): 167 to 442 s each on 8 vCPUs (AMD EPYC).", "the molecule N₂ in each method, with its modes, in our DFT code (2 atoms): 167 s on 8 vCPUs (AMD EPYC).", "the molecule O₂ in each method, in our DFT code (2 atoms): 76 s on one H200.", "rough r²SCAN relaxations of a search, in our DFT code (174 atoms): 108 s on 8 vCPUs (AMD EPYC).", "single points in HSE06, DD-PBE0, HISS, with the search for lower states, in our DFT code (174 atoms): 54 s on one H200.", "HSE06 relaxation and single point, in our DFT code (174 atoms): 20 s on one H200.", "single points in r²SCAN, HSE06, DD-PBE0, HISS, with the search for lower states, in our DFT code (174 atoms): 153 s on one H200.", "single points in HSE06, with the search for lower states, in our DFT code (174 atoms): 43 s on one H200."]}